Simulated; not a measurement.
{"material": "I4₁/amd Sn(101) on Fd-3m LaNi₂(110)", "family": "joints between two conductors", "design": {"substrate": "LaNi2", "film": "Sn", "fit": 1}, "method": "One abrupt interface between two stoichiometric slabs in vacuum, at 0 K, with the film strained to the substrate. Indices are on the axes of each space group's standard setting. Each crystal was relaxed beforehand in r²SCAN+rVV10 in VASP. The learned potential PET-MAD ranked its faces and endings, and with D3 chose the arrangement, and but for magnetic metals and some other magnets set the film's thinning and inner displacements and each slab's far face, which DFT holds as they are. r²SCAN+rVV10 in our DFT code (PAW, 480 eV, dipole correction) relaxed up to 6 Å on each side of the interface, and the same atoms of each slab alone, for up to three pairs of endings. The values are those of the pair with the highest work of separation less the cost of its two cuts, which is the potential's less what the bare slabs gain in DFT.", "check_against_measurements": {"summary": "The works were compared with published values for 30 pairs. The 6 pairs of solid elements, whose values rest on estimated surface energies, were 0.27 J/m² off (root mean square), but the 24 of a metal on a carbide, nitride or boride, mostly measured as liquid drops and then raised by 28% (the median by which the solid metals' calculated surface energies exceed their liquids' measured surface tensions), were 1.3 J/m² too high on average, and their differences hardly beat predicting none (1.15 against 1.26 J/m²). The work functions of 41 faces, nearly all of elements, were 0.31 eV off, and 0.11 eV too low on average. Works between other compounds, and the distance, are unchecked. About a fifth of the library was added after this comparison: most of its magnets, ordered alloys and semimetals, every crystal of over 24 atoms, and those with Pr, Nd or a noble gas.", "properties": {"work of separation": {"bar": "missed, with an error in a change of 1.18 J/m², against a bar of 0.45 and 1.44 for predicting no change", "least_change_taken_as_resolved": "1.45 J/m²"}, "contact potential": {"bar": "missed, with an error in a change of 0.41 eV, against a bar of 0.30 and 0.82 for predicting no change", "least_change_taken_as_resolved": "0.45 eV"}}}, "warnings": ["Nothing tests how far the two crystals would react in time, or whether this interface could be grown. Other faces, endings or oxygen contents can give very different values."], "caution": "Some of these results are doubtful; see the notes after them.", "substrate": {"formula": "LaNi2", "space_group": "Fd-3m", "lattice_lengths_A": [7.277, 7.277, 7.277], "face": "(110)", "cells_in_the_ending": 1, "outer_planes_before_relaxing": "Ni₂, La₂Ni₂ at 1.3 Å, Ni₂ at 2.6 Å", "on_the_relaxed_bare_face": "each element's outermost atom lies at a depth of 0.0 Å for La and 1.3 Å for Ni", "bare_work_function_eV": 2.77}, "film": {"formula": "Sn", "space_group": "I4_1/amd", "lattice_lengths_A": [5.836, 5.836, 3.185], "face": "(101)", "cells_in_the_ending": 1, "outer_planes_before_relaxing": "Sn, Sn at 0.7 Å, Sn at 2.8 Å", "note": "The lattice lengths are the unstrained crystal's, and the bare levels the strained film's.", "bare_work_function_eV": 4.48}, "fit": "4 cells of Sn(101) on 2 of LaNi₂(110), with [13-1] along [1-1-2], in 74.9 Å² and 100 atoms; the film is strained by +1.4% and −4.8% in the plane and +2.4% along its normal", "values": {"work_of_separation_J_per_m2": 2.39, "shortest_distance_across_A": 2.52, "contact_potential_eV": 1.71}, "standard_errors": {}, "definitions": {"work_of_separation_J_per_m2": "The energy to part the interface into two relaxed slabs, with the film still strained.", "shortest_distance_across_A": "The shortest distance between an atom of the substrate and one of the film.", "contact_potential_eV": "The film's work function less the substrate's, on the bare faces that join."}, "search": ["the learned potential PET-MAD, with D3's dispersion, relaxed 32 placings of 2 pairs of endings, and has a work of separation of 2.47 J/m² for this one", "LaNi₂ ends, before relaxing and in one cell of its face, in Ni₂, La₂Ni₂ at 1.3 Å, Ni₂ at 2.6 Å", "Sn ends, before relaxing and in one cell of its face, in Sn, Sn at 0.7 Å, Sn at 2.8 Å"], "other_endings": ["in the same DFT with LaNi₂ ending in La₂Ni₂, Ni₂ at 1.3 Å, La₂Ni₂ at 2.6 Å, which ranks 0.21 J/m² behind: contact potential +1.79 eV and work of separation 2.22 J/m², with a bare work function of 2.69 eV for LaNi₂ and Sn–Ni nearest across (its joined cell's furthest atom, of La, moved 2.07 Å; less sure, for a rearranged joined cell, a rearranged bare slab, the start of a reaction or of mixing and a slab that may have changed form)"], "bonding": "shortest distance across 2.52 Å (Sn–Ni, the film's atom first); contacts within 1.17 times their covalent radii and 0.7 Å of both atoms' shortest: Sn–Ni 22.7 per nm² at 2.52–3.01 Å, Sn–La 6.7 per nm² at 3.18–3.83 Å", "structure": {"cell_A": [[5.145, 7.277, 0.0], [-5.145, 7.277, 0.0], [0.0, 0.0, 40.32]], "symbols": "La La Ni Ni Ni Ni La La Ni Ni Ni Ni La La Ni Ni Ni Ni La La Ni Ni Ni Ni La La Ni Ni Ni Ni La La Ni Ni Ni Ni La La Ni Ni Ni Ni La La Ni Ni Ni Ni La La Ni Ni Ni Ni La La Ni Ni Ni Ni Sn Sn Sn Sn Sn Sn Sn Sn Sn Sn Sn Sn Sn Sn Sn Sn Sn Sn Sn Sn Sn Sn Sn Sn Sn Sn Sn Sn Sn Sn Sn Sn Sn Sn Sn Sn Sn Sn Sn Sn", "substrate_atoms": 60, "positions_from_the_learned_potential_A": [[0.01, 5.8, 7.29], [-2.56, 10.59, 7.3], [-1.28, 8.18, 7.83], [-3.85, 8.19, 7.83], [2.58, 6.25, 8.74], [0.01, 2.84, 8.75], [-2.56, 9.14, 10.17], [0.01, 14.51, 10.17], [1.29, 4.55, 9.94], [-1.28, 11.83, 9.94], [0.01, 2.77, 11.36], [2.58, 6.32, 11.36], [0.0, 5.46, 12.65], [-2.57, 10.92, 12.65], [-1.29, 8.19, 12.65], [-3.86, 8.19, 12.65], [2.57, 6.36, 13.88], [-0.0, 2.71, 13.88], [-2.41, 9.05, 15.2], [-0.02, 0.04, 15.2], [1.35, 4.44, 15.13], [-1.27, 11.81, 15.19], [-0.04, 2.82, 16.36], [2.65, 6.28, 16.4], [0.15, 6.32, 19.62], [2.19, 3.68, 17.93], [-1.35, 8.3, 17.7], [-3.98, 8.28, 17.6], [2.77, 6.56, 18.8], [-0.28, 2.67, 18.89], [0.01, 13.07, 7.29], [2.58, 10.59, 7.3], [3.87, 8.18, 7.83], [1.29, 8.19, 7.83], [-2.56, 6.25, 8.74], [0.01, 10.12, 8.75], [2.59, 9.14, 10.17], [0.01, 7.23, 10.17], [1.29, 11.82, 9.94], [-1.28, 4.55, 9.94], [0.01, 10.05, 11.36], [-2.57, 6.32, 11.36], [-0.0, 12.73, 12.65], [2.57, 10.92, 12.65], [3.86, 8.19, 12.65], [1.29, 8.19, 12.65], [-2.57, 6.37, 13.9], [0.01, 9.98, 13.89], [2.41, 9.11, 15.23], [0.02, 6.75, 15.7], [1.25, 11.85, 15.2], [-1.35, 4.5, 15.1], [-0.02, 10.05, 16.43], [-2.7, 6.41, 16.48], [-0.05, 12.58, 17.89], [-2.2, 4.11, 17.83], [3.83, 8.26, 17.55], [1.31, 8.21, 17.58], [-2.73, 6.82, 18.98], [0.11, 9.84, 18.85], [-1.9, 5.83, 33.03], [1.85, 4.79, 32.03], [-0.58, 5.44, 30.27], [-2.01, 11.68, 29.2], [0.87, 4.95, 27.34], [-1.85, 5.74, 26.39], [2.26, 4.56, 24.62], [-0.37, 5.19, 23.16], [0.34, 11.08, 21.02], [3.09, 5.43, 21.04], [-0.61, 11.29, 33.03], [-2.01, 2.97, 32.03], [0.7, 10.89, 30.27], [-0.73, 2.58, 29.2], [2.15, 10.41, 27.34], [-0.57, 11.2, 26.39], [-1.52, 2.74, 24.49], [0.85, 10.65, 23.81], [0.76, 3.26, 21.12], [2.43, 8.96, 19.81], [0.67, 2.19, 33.03], [-0.73, 8.43, 32.03], [-3.16, 9.08, 30.27], [0.56, 8.04, 29.2], [-1.7, 8.59, 27.34], [0.72, 2.11, 26.39], [-0.4, 8.0, 24.67], [-2.8, 9.16, 23.3], [1.24, 7.88, 22.23], [-1.77, 8.86, 20.37], [1.96, 7.65, 33.03], [-4.59, 6.61, 32.03], [3.28, 7.26, 30.27], [-3.3, 6.22, 29.2], [4.73, 6.77, 27.34], [2.01, 7.56, 26.39], [-3.83, 6.47, 24.08], [3.63, 7.05, 23.65], [-2.75, 5.83, 21.31], [0.12, 0.42, 20.05]], "relaxed_positions_A": [[0.01, 5.8, 7.29], [-2.56, 10.59, 7.3], [-1.28, 8.18, 7.83], [-3.85, 8.19, 7.83], [2.58, 6.25, 8.74], [0.01, 2.84, 8.75], [-2.56, 9.14, 10.17], [0.01, 14.51, 10.17], [1.29, 4.55, 9.94], [-1.28, 11.83, 9.94], [0.01, 2.77, 11.36], [2.58, 6.32, 11.36], [0.0, 5.46, 12.65], [-2.57, 10.92, 12.65], [-1.29, 8.19, 12.65], [-3.86, 8.19, 12.65], [2.57, 6.36, 13.9], [-0.01, 2.71, 13.88], [-2.42, 9.08, 15.2], [-0.01, 0.02, 15.21], [1.34, 4.45, 15.16], [-1.27, 11.79, 15.19], [-0.03, 2.8, 16.37], [2.62, 6.27, 16.4], [0.13, 6.26, 19.55], [2.21, 3.61, 17.99], [-1.32, 8.27, 17.71], [-3.97, 8.25, 17.61], [2.77, 6.54, 18.81], [-0.29, 2.65, 18.88], [0.01, 13.07, 7.29], [2.58, 10.59, 7.3], [3.87, 8.18, 7.83], [1.29, 8.19, 7.83], [-2.56, 6.25, 8.74], [0.01, 10.12, 8.75], [2.59, 9.14, 10.17], [0.01, 7.23, 10.17], [1.29, 11.82, 9.94], [-1.28, 4.55, 9.94], [0.01, 10.05, 11.36], [-2.57, 6.32, 11.36], [0.0, 12.73, 12.65], [2.57, 10.92, 12.65], [3.86, 8.19, 12.65], [1.29, 8.19, 12.65], [-2.57, 6.38, 13.91], [0.01, 9.97, 13.9], [2.45, 9.11, 15.23], [0.03, 6.84, 15.62], [1.27, 11.84, 15.2], [-1.33, 4.51, 15.12], [0.01, 10.02, 16.44], [-2.66, 6.4, 16.45], [-0.08, 12.55, 17.85], [-2.24, 4.07, 17.84], [3.83, 8.23, 17.54], [1.34, 8.2, 17.62], [-2.73, 6.78, 18.98], [0.13, 9.8, 18.9], [-1.89, 5.82, 33.12], [1.86, 4.78, 32.11], [-0.57, 5.43, 30.36], [-2.0, 11.67, 29.29], [0.88, 4.94, 27.43], [-1.84, 5.74, 26.48], [2.26, 4.54, 24.72], [-0.31, 5.12, 23.18], [0.34, 11.11, 21.04], [3.05, 5.41, 21.05], [-0.6, 11.28, 33.12], [-2.0, 2.96, 32.11], [0.71, 10.89, 30.36], [-0.72, 2.57, 29.29], [2.17, 10.4, 27.43], [-0.56, 11.19, 26.48], [-1.56, 2.77, 24.6], [0.81, 10.63, 23.87], [0.8, 3.18, 21.13], [2.47, 8.95, 19.88], [0.69, 2.18, 33.12], [-0.72, 8.42, 32.11], [-3.14, 9.07, 30.36], [0.57, 8.03, 29.29], [-1.69, 8.58, 27.43], [0.73, 2.1, 26.48], [-0.37, 7.95, 24.74], [-2.79, 9.11, 23.4], [1.28, 7.74, 22.24], [-1.76, 8.83, 20.45], [1.97, 7.64, 33.12], [-4.57, 6.6, 32.11], [3.29, 7.25, 30.36], [-3.29, 6.21, 29.29], [4.74, 6.76, 27.43], [2.02, 7.55, 26.48], [-3.84, 6.41, 24.1], [3.65, 7.1, 23.8], [-2.67, 5.78, 21.33], [0.14, 0.38, 20.03]], "largest_force_eV_per_A": 0.021}, "notes_on_the_results": {"warnings": ["The joined cell has rearranged, moving an atom of La in LaNi₂ by 1.9 Å and an atom of Sn in Sn by 2.0 Å, and another search could end elsewhere.", "Alone, the slab of LaNi₂ has rearranged, moving an atom of La by 3.1 Å. Its bare levels are that slab's, and the work is measured against it.", "In the joined cell, through much of the slab of Sn, some distances between neighbours have changed by about 0.4 Å beyond any strain, so it may no longer have the structure that is named."]}, "run_times": ["structure search with the learned potential PET-MAD and D3 (100 atoms): 168 s on 16 vCPUs (Intel Xeon).", "r²SCAN+rVV10 relaxation of a slab in our DFT code, 4 runs (40 to 100 atoms): 50 to 488 s each on 16 vCPUs (AMD EPYC).", "r²SCAN+rVV10 single point of a slab in our DFT code, 4 runs (40 to 100 atoms): 47 to 403 s each on 16 vCPUs (AMD EPYC, Intel Xeon).", "r²SCAN+rVV10 relaxation of a slab in our DFT code (60 atoms): 564 s on 16 vCPUs (AMD EPYC).", "r²SCAN+rVV10 single point of a slab in our DFT code (60 atoms): 675 s on 16 vCPUs (Intel Xeon)."]}